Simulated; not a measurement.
{"material": "amorphous SiO₂/largely crystalline HfO₂ with an oxide layer of 75% Li and 25% Th", "family": "dipole layers between amorphous silica and largely crystalline hafnia", "design": {"dopant": "Th", "codopant": "Li", "share": 75}, "added_cations_1e14_per_cm2": {"Li": 5.44, "Th": 1.81}, "method": "Learned potentials made this structure. NEP89 quenched the two films, and PET-MAD relaxed them, and then, with every mass set to 25 u, melted the middle of the stack at 5000 K, held it at 3200 K for 4.5 ps, cooled it to 1400 K in 9 ps and then to 100 K, and relaxed it. r²SCAN at 500 eV (PAW, Γ point, dipole correction) then relaxed it for up to 12 steps, towards 0.12 eV/Å. Atoms tagged 0 stayed where the potentials put them, and those tagged 2 moved as one body. The undoped stacks' and crystalline oxides' values were calculated beforehand in the DFT code, with the same PAW files. A threshold shift is the vacuum step of a blank, which is the same stack with a layer of HfO₂, less this stack's.", "check_against_measurements": "This method missed its check: for six elements, differences between mean shifts were 0.32 V off, where 0.25 was allowed and predicting no change gives 0.44. That supports a large change's direction, and not its size. The other quantities are unchecked. No measured shift was compared for Li. No measured shift was compared for Th.", "limits": "There is no silicon channel, gate metal or fixed charge, and the layer was put at the interface by hand. The potentials have no explicit long-range electrostatics. PET-MAD's energies favour large dipoles more than r²SCAN's do, so it probably exaggerates differences between layers. The slab's free faces can set its gap. The melt's height is fixed by an assumed volume for each oxide, which the added thickness mostly repeats.", "note": "This is one small glass. Its step scatters from glass to glass by 0.6 to 1.2 V, depending on the layer, so only the mean of many is a prediction. A state's shares are as the DFT code divides it among the atoms, and another division would give other shares.", "zero_of_the_shifts": "The blank only adds HfO₂ to HfO₂, which should shift nothing, yet its vacuum step lies 0.26 ± 0.05 V from that of the stack with no layer, for an unknown cause. So the zero of these shifts is unsure by about that much, and those from the blank were mostly more negative than the measured ones.", "threshold_shift_of_all_cells_V": {"mean": -0.895, "standard_error": 0.072, "cells": 128, "mean_from_the_stack_with_no_layer": -0.631}, "r2SCAN": {"vacuum_step_hafnia_less_silica_eV": -0.344, "slab_gap_eV": 3.979, "highest_filled_state_shares": {"Si": 0.0, "O": 0.95, "Hf": 0.04, "Li": 0.0, "Th": 0.0}, "lowest_empty_state_shares": {"Si": 0.07, "O": 0.46, "Hf": 0.09, "Li": 0.03, "Th": 0.35}, "threshold_shift_V": -1.272, "largest_force_left_eV_per_angstrom": 0.08, "dopants": {"Li": {"effective_coordination_number": 2.92, "oxygen_bond_angstrom": 1.967, "share_of_its_oxygens_on_Si": 0.11, "share_of_its_oxygens_on_Hf": 0.94}, "Th": {"effective_coordination_number": 5.71, "oxygen_bond_angstrom": 2.377, "share_of_its_oxygens_on_Si": 0.67, "share_of_its_oxygens_on_Hf": 0.58}}, "Si_O_Si_bridges": 43, "oxygens_on_one_Si": 10, "O_O_bonds": 0}, "structure_from_the_learned_potentials": {"cell_angstrom": [10.5, 10.5, 28.0], "elements": "Si O Si O O O O O O Si O O O O Si Si O Si O Si O O O O Si O Si Si O O Si O O Si Si Si O O O Si O Si O O O Si Si Si Si O O O O O O O O O O O Si Si O O Si O O Si O O O O Hf O O O O O O O O O O O Hf Hf Hf O Hf O O O O O Hf Hf O O Hf O Hf O O O Hf O O O O Hf Hf O O Hf O O O O Hf Hf O O Hf Hf O O Hf O O Hf O O O Hf Hf O O O Hf O Hf O Hf O Li O O Li Li O O Li Th Li Li O Th O O", "tags": "111010101100101011100001100001100000100110101101111001101110001000011100111121222112111212221112212122221211222122212111211211122111122112212222111111111111111", "positions_angstrom": [[6.715, 9.554, 13.69], [1.005, 9.518, 11.92], [1.303, 8.397, 10.814], [9.895, 1.526, 6.116], [9.195, 2.488, 12.398], [2.95, 8.216, 5.394], [6.175, 9.667, 12.159], [3.954, 6.67, 8.819], [0.012, 4.248, 11.074], [2.724, 2.179, 13.718], [7.539, 0.433, 5.347], [5.524, 9.154, 5.319], [10.335, 1.554, 10.337], [8.316, 4.594, 7.759], [6.656, 9.047, 10.768], [4.426, 3.384, 8.642], [2.115, 5.73, 13.88], [7.277, 4.349, 8.982], [2.17, 2.547, 10.268], [0.412, 2.685, 6.659], [1.203, 8.597, 7.305], [1.874, 0.763, 8.283], [1.94, 2.366, 6.242], [6.925, 5.533, 10.04], [8.002, 6.264, 10.996], [10.326, 4.081, 6.094], [7.068, 9.426, 5.789], [8.041, 10.284, 8.389], [0.317, 2.795, 8.288], [5.37, 8.611, 9.923], [3.48, 4.951, 13.509], [9.375, 7.399, 7.339], [2.1, 6.208, 6.888], [9.219, 7.242, 5.722], [4.06, 9.236, 6.048], [2.875, 1.327, 7.093], [2.65, 0.784, 14.455], [3.12, 4.274, 8.313], [8.546, 5.795, 5.397], [9.44, 2.869, 10.858], [8.382, 9.751, 13.6], [1.636, 7.568, 6.115], [7.577, 7.794, 11.174], [5.764, 4.244, 8.288], [8.154, 3.276, 9.946], [3.415, 2.985, 11.198], [8.265, 1.59, 6.224], [4.051, 8.272, 9.087], [0.323, 5.77, 10.434], [4.666, 3.01, 10.198], [7.566, 10.103, 9.913], [0.289, 7.352, 5.189], [3.415, 0.221, 6.049], [9.338, 6.225, 10.076], [2.744, 8.614, 10.031], [9.588, 9.929, 8.053], [8.263, 5.549, 12.424], [3.302, 4.431, 11.959], [3.473, 3.513, 14.462], [7.849, 1.303, 7.803], [10.303, 8.498, 8.103], [2.657, 5.803, 8.363], [1.294, 5.716, 9.194], [7.112, 9.356, 7.421], [8.732, 4.411, 6.216], [4.313, 8.902, 7.6], [8.168, 8.371, 5.188], [1.097, 1.821, 9.306], [0.401, 9.072, 14.934], [0.166, 8.367, 9.657], [4.19, 2.051, 7.739], [7.878, 3.098, 5.723], [4.136, 10.428, 15.719], [7.799, 5.268, 19.059], [7.414, 2.01, 17.317], [8.409, 3.93, 14.681], [0.645, 4.137, 22.811], [9.596, 3.945, 17.437], [4.147, 4.138, 22.812], [0.646, 9.387, 22.812], [9.398, 1.728, 20.802], [4.078, 0.48, 19.211], [2.552, 8.043, 18.246], [7.646, 9.386, 22.811], [7.244, 8.988, 17.821], [5.059, 6.946, 15.588], [5.928, 5.451, 18.398], [4.148, 9.386, 22.812], [2.295, 6.092, 18.231], [5.897, 9.703, 20.992], [5.895, 1.73, 20.802], [9.398, 9.703, 20.991], [8.733, 7.812, 18.444], [3.634, 8.387, 15.171], [1.643, 7.32, 15.155], [2.396, 8.236, 22.382], [4.143, 6.946, 22.749], [3.288, 6.081, 16.274], [9.398, 2.986, 22.384], [5.962, 7.338, 17.416], [4.147, 5.571, 21.282], [7.649, 4.137, 22.812], [7.649, 6.944, 22.752], [4.148, 1.696, 22.759], [8.916, 8.097, 14.977], [2.396, 4.455, 20.993], [0.73, 6.616, 16.743], [2.429, 10.451, 16.858], [9.398, 4.45, 20.989], [5.897, 2.986, 22.385], [9.398, 8.235, 22.383], [5.245, 3.436, 18.355], [0.647, 6.944, 22.756], [4.148, 0.324, 21.286], [2.391, 6.982, 20.798], [4.116, 5.737, 19.158], [0.648, 1.696, 22.758], [1.063, 6.84, 11.438], [4.054, 3.726, 16.656], [2.434, 9.894, 18.692], [2.399, 1.734, 20.804], [8.412, 9.432, 16.351], [8.783, 2.716, 16.181], [2.397, 2.988, 22.387], [0.571, 10.436, 19.144], [5.542, 10.069, 17.223], [9.43, 6.039, 17.781], [5.898, 4.454, 20.994], [5.898, 6.979, 20.8], [5.774, 1.384, 18.318], [10.041, 1.373, 15.371], [8.491, 6.505, 16.074], [2.501, 3.983, 17.768], [7.648, 0.321, 21.285], [0.646, 5.573, 21.282], [7.464, 0.1, 19.097], [4.51, 1.805, 16.538], [7.647, 1.694, 22.754], [0.648, 0.323, 21.285], [0.545, 5.707, 19.152], [7.649, 5.57, 21.283], [9.4, 6.979, 20.8], [5.897, 8.236, 22.382], [2.398, 9.707, 20.995], [2.603, 3.088, 19.419], [1.214, 2.657, 13.376], [3.613, 1.922, 12.377], [6.968, 5.002, 13.807], [9.01, 3.621, 19.27], [5.76, 0.036, 14.494], [5.648, 5.041, 16.398], [9.326, 0.663, 18.986], [10.447, 0.459, 13.367], [9.941, 8.471, 19.582], [0.678, 0.014, 16.25], [4.86, 5.711, 13.856], [10.132, 4.63, 13.521], [10.338, 6.75, 14.153], [6.698, 8.042, 14.433]]}, "structure_after_r2SCAN": {"cell_angstrom": [10.5, 10.5, 28.0], "elements": "Si O Si O O O O O O Si O O O O Si Si O Si O Si O O O O Si O Si Si O O Si O O Si Si Si O O O Si O Si O O O Si Si Si Si O O O O O O O O O O O Si Si O O Si O O Si O O O O Hf O O O O O O O O O O O Hf Hf Hf O Hf O O O O O Hf Hf O O Hf O Hf O O O Hf O O O O Hf Hf O O Hf O O O O Hf Hf O O Hf Hf O O Hf O O Hf O O O Hf Hf O O O Hf O Hf O Hf O Li O O Li Li O O Li Th Li Li O Th O O", "tags": "111010101100101011100001100001100000100110101101111001101110001000011100111121222112111212221112212122221211222122212111211211122111122112212222111111111111111", "positions_angstrom": [[6.543, 9.45, 13.739], [0.963, 9.467, 11.948], [1.295, 8.374, 10.824], [9.895, 1.526, 6.116], [9.112, 2.438, 12.369], [2.95, 8.216, 5.394], [6.115, 9.627, 12.172], [3.954, 6.67, 8.819], [-0.008, 4.201, 11.082], [2.601, 2.047, 13.708], [7.539, 0.433, 5.347], [5.524, 9.154, 5.319], [10.29, 1.518, 10.294], [8.316, 4.594, 7.759], [6.642, 9.034, 10.785], [4.426, 3.384, 8.642], [1.929, 5.568, 13.942], [7.276, 4.351, 8.98], [2.129, 2.523, 10.27], [0.412, 2.685, 6.659], [1.203, 8.597, 7.305], [1.874, 0.763, 8.283], [1.94, 2.366, 6.242], [6.931, 5.553, 10.011], [7.983, 6.246, 11.022], [10.326, 4.081, 6.094], [7.068, 9.426, 5.789], [8.041, 10.284, 8.389], [0.317, 2.795, 8.288], [5.371, 8.601, 9.915], [3.313, 4.822, 13.576], [9.375, 7.399, 7.339], [2.1, 6.208, 6.888], [9.219, 7.242, 5.722], [4.06, 9.236, 6.048], [2.875, 1.327, 7.093], [2.505, 0.642, 14.433], [3.12, 4.274, 8.313], [8.546, 5.795, 5.397], [9.41, 2.823, 10.846], [8.21, 9.662, 13.712], [1.636, 7.568, 6.115], [7.572, 7.785, 11.195], [5.764, 4.244, 8.288], [8.131, 3.267, 9.934], [3.367, 2.929, 11.216], [8.265, 1.59, 6.224], [4.046, 8.271, 9.091], [0.338, 5.732, 10.469], [4.62, 3.006, 10.211], [7.557, 10.084, 9.914], [0.289, 7.352, 5.189], [3.415, 0.221, 6.049], [9.349, 6.212, 10.15], [2.735, 8.611, 10.03], [9.588, 9.929, 8.053], [8.159, 5.49, 12.438], [3.209, 4.352, 12.007], [3.315, 3.368, 14.498], [7.849, 1.303, 7.803], [10.303, 8.498, 8.103], [2.657, 5.803, 8.363], [1.293, 5.702, 9.206], [7.112, 9.356, 7.421], [8.732, 4.411, 6.216], [4.313, 8.902, 7.6], [8.168, 8.371, 5.188], [1.069, 1.8, 9.302], [0.205, 8.934, 14.979], [0.163, 8.354, 9.654], [4.19, 2.051, 7.739], [7.878, 3.098, 5.723], [3.881, 10.246, 15.768], [7.516, 5.072, 19.128], [7.105, 1.817, 17.303], [8.221, 3.761, 14.7], [0.345, 3.919, 22.884], [9.278, 3.772, 17.487], [3.847, 3.919, 22.884], [0.346, 9.168, 22.885], [9.098, 1.51, 20.875], [3.801, 0.271, 19.266], [2.276, 7.862, 18.33], [7.347, 9.167, 22.884], [7.001, 8.815, 17.87], [4.811, 6.778, 15.693], [5.639, 5.273, 18.498], [3.848, 9.168, 22.884], [2.002, 5.909, 18.318], [5.598, 9.485, 21.065], [5.595, 1.512, 20.875], [9.098, 9.484, 21.064], [8.439, 7.611, 18.542], [3.408, 8.218, 15.23], [1.434, 7.143, 15.25], [2.096, 8.017, 22.455], [3.844, 6.727, 22.822], [3.023, 5.951, 16.354], [9.098, 2.768, 22.457], [5.709, 7.165, 17.51], [3.847, 5.352, 21.354], [7.349, 3.918, 22.885], [7.349, 6.726, 22.825], [3.848, 1.478, 22.831], [8.691, 7.943, 15.029], [2.097, 4.237, 21.066], [0.462, 6.439, 16.821], [2.131, 10.241, 16.877], [9.098, 4.232, 21.062], [5.597, 2.767, 22.458], [9.098, 8.017, 22.456], [4.968, 3.24, 18.429], [0.347, 6.726, 22.829], [3.848, 0.106, 21.359], [2.091, 6.763, 20.871], [3.815, 5.53, 19.231], [0.348, 1.477, 22.83], [1.093, 6.819, 11.444], [3.794, 3.531, 16.747], [2.149, 9.721, 18.73], [2.099, 1.515, 20.876], [8.26, 9.248, 16.46], [8.512, 2.536, 16.217], [2.097, 2.769, 22.459], [0.28, 10.25, 19.198], [5.292, 9.875, 17.253], [9.145, 5.863, 17.836], [5.598, 4.235, 21.066], [5.598, 6.761, 20.873], [5.495, 1.19, 18.376], [9.844, 1.24, 15.458], [8.219, 6.368, 16.128], [2.211, 3.806, 17.812], [7.348, 0.102, 21.357], [0.347, 5.354, 21.355], [7.179, -0.082, 19.155], [4.218, 1.611, 16.617], [7.347, 1.476, 22.827], [0.349, 0.105, 21.358], [0.241, 5.506, 19.215], [7.349, 5.352, 21.355], [9.1, 6.76, 20.873], [5.597, 8.018, 22.454], [2.098, 9.489, 21.067], [2.258, 2.886, 19.478], [1.083, 2.506, 13.395], [3.526, 1.836, 12.378], [6.825, 4.898, 13.831], [8.724, 3.463, 19.326], [5.519, -0.124, 14.534], [5.359, 4.87, 16.502], [9.045, 0.48, 19.106], [10.365, 0.284, 13.509], [9.652, 8.253, 19.68], [0.261, -0.23, 16.473], [4.675, 5.592, 13.947], [9.963, 4.46, 13.556], [10.148, 6.588, 14.243], [6.528, 7.924, 14.456]]}, "run_times": ["melt and quench of 2 cells with the learned potential PET-MAD, 64 runs (159 atoms): 2,558 to 6,768 s each on 4 vCPUs (AMD EPYC, Intel Xeon).", "r²SCAN relaxation, 128 runs (159 atoms): 116 to 1,027 s each on 16 vCPUs (AMD EPYC, Intel Xeon).", "HSE06 single point, 4 runs (159 atoms): 545 to 753 s each on 16 vCPUs (Intel Xeon)."]}